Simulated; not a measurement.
{"formula": "LaAu2Sn3", "space_group": "C2/m", "property": "orbital make-up of the electronic states", "method": {"name": "r²SCAN, with Löwdin's projections of the states", "program": "our DFT code", "known_error": "In our tests on 61 crystals, our DFT code and VASP agreed within 0.05 eV on a centre and 1 point on a share nine times in ten, but another choice of orbitals often changes a share by 10 to 60% of itself, and typically moves a centre by 0.1 eV, or by 0.3 for an early metal's d and 0.7 for a metal's p."}, "notes": ["Our DFT code projects the states on free atoms' orbitals, made orthogonal by Löwdin's method, and our own script averages over energy, so counts and shares are approximate.", "A shell's centre is the mean energy of the middle 80% of its filled states, over all its element's atoms, and its marks are the means around their 10% and 90% points. Its count includes its share of the bonds, so a formally empty shell has one too.", "Energies are from the Fermi level, and states are counted down to −12 eV, or −17 for La 5d, Sn 5s and Sn 5p. A shell may have gaps between its marks, so its centre is a mean and needn't be a level. Weight in a distant band can pull a mark far out, and the centre too.", "Densities of states are of both spins, and are converged to about 5%, except beside narrow peaks and in dips. Those at the Fermi level are averaged over about 0.1 eV, so beside a steep edge they take in its tail.", "The rest of the states lies in shells that aren't named, such as most elements' outer s, or in no orbital, as between the atoms. Most metals' empty p shells aren't projected on, so their neighbours' counts and shares take in part of that weight.", "The d shell of La is wide enough to take in part of the neighbours' states, so its weight in the filled states and at the Fermi level can be too high.", "The f shell of La is empty in the free atom, so its count is mixed in from other states, and its weight in the filled states and at the Fermi level depends much on the projection.", "These states are calculated without spin–orbit coupling, which would split Au 5d and Sn 5p.", "The remaining notes are on the crystal's structure and ground state.", "r²SCAN puts grey tin, the reference for Sn, about 0.1 eV per atom too far below white tin, the metal (against the real difference in Mehl et al., arXiv:2010.07168). So a metal's formation energy can be about 0.1 eV too high for each Sn atom, as our fit to measured intermetallics also finds, with a wide scatter. That changes its energy above the hull only where elemental Sn is a competing phase."], "structure": {"cell": {"a": 16.054, "b": 4.859, "c": 9.046, "beta": 120.67}, "sites": [["La", "4i", 0.1372, 0, 0.1784], ["Au", "4i", 0.1862, 0, 0.6114], ["Au", "4i", 0.4807, 0, 0.1386], ["Sn", "4i", 0.0343, 0, 0.6959], ["Sn", "4i", 0.281, 0, 0.9637], ["Sn", "4i", 0.3506, 0, 0.5489]], "relaxed_in": "r²SCAN", "starting_structure": "a calculated one from the Alexandria database"}, "values": {"filled_shells": {"La 5d": {"electrons_per_atom": 2.3, "centre_eV": -2.73, "lower_mark_eV": -7.4, "upper_mark_eV": -0.5}, "La 4f": {"electrons_per_atom": 0.2, "centre_eV": -1.85, "lower_mark_eV": -5.5, "upper_mark_eV": -0.2}, "Au 5d": {"electrons_per_atom": 9.6, "centre_eV": -5.12, "lower_mark_eV": -6.0, "upper_mark_eV": -3.8}, "Sn 5s": {"electrons_per_atom": 1.5, "centre_eV": -7.38, "lower_mark_eV": -9.8, "upper_mark_eV": -2.4}, "Sn 5p": {"electrons_per_atom": 2.6, "centre_eV": -3.14, "lower_mark_eV": -7.0, "upper_mark_eV": -0.7}}, "states_at_the_fermi_level_per_eV_per_atom": 0.3, "mean_states_per_eV_per_atom_in_ranges_from_the_fermi_level": {"−1.5 to 0 eV": 0.47, "−0.3 to 0 eV": 0.3, "0 to 0.3 eV": 0.34, "0 to 1.5 eV": 0.51}, "shares_at_the_fermi_level_percent": {"Sn 5p": 47, "La 5d": 22, "Au 5d": 8, "Sn 5s": 7, "La 4f": 5, "the rest": 10}, "states_at_the_fermi_level_per_eV_per_atom_of_its_element": {"La 5d": 0.41, "La 4f": 0.091, "Au 5d": 0.074, "Sn 5s": 0.041, "Sn 5p": 0.28}}, "ground_state": {"method": "r²SCAN", "program": "our DFT code", "energy_above_hull_meV_per_atom": 61, "magnetic_order": "none"}, "notes_on_the_results": {"notes": ["Within 1.5 eV of the Fermi level the density of states, per eV and atom and averaged over about 0.1 eV, is highest (0.93) at the upper end of that range. Within 1.5 eV of the Fermi level it is lowest (0.29) at −0.10 eV."]}, "run_times": {"this_property": ["Our DFT code, r²SCAN single point with density of states (12 atoms, 8×8×8 k-mesh, 15×15×15 k-mesh for the density of states): 2.9 min on 16 vCPUs (AMD EPYC)."]}}